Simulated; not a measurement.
{"formula": "PdPt12Cu3", "space_group": "P4/mmm", "property": "Bader charges", "method": {"name": "r²SCAN, with Bader's analysis of the density", "program": "our DFT code", "known_error": "In our tests on over 100 crystals, our DFT code's and VASP's mean charges of an element differed by 0.01 e in the median, and by about 0.3 e at most, in perchlorates, where our DFT code's match a calculation with all the electrons."}, "notes": ["Sites are numbered by element in the order of the structure's list, and are given only where an element's atoms differ by 0.05 e or more.", "A Bader charge is not an oxidation state: in a salt it's usually smaller, and in an alloy it also counts how the atoms share the space.", "Our own script averages the atoms' charges, and gives any maximum of the density on a bond between two like atoms of a non-metal or metalloid to those atoms.", "Electrons between the atoms, as in an electride, count as an atom's unless the density has a maximum there.", "The values leave out spin–orbit coupling."], "values": {"mean_charges_e": {"Pd": 0.18, "Pt": -0.14, "Cu": 0.51}, "charges_of_unlike_sites_e": {"Pt1": -0.1, "Pt2": -0.17, "Pt3": -0.14, "Pt4": -0.12, "Pt5": -0.17}, "mean_basin_volumes_Å3": {"Pd": 13.4, "Pt": 15.9, "Cu": 9.8}}, "structure": {"cell": {"a": 3.878, "c": 15.535}, "sites": [["Pd", "1a", 0, 0, 0], ["Pt", "1c", 0.5, 0.5, 0], ["Pt", "1d", 0.5, 0.5, 0.5], ["Pt", "2h", 0.5, 0.5, 0.2528], ["Pt", "4i", 0, 0.5, 0.1298], ["Pt", "4i", 0, 0.5, 0.3761], ["Cu", "1b", 0, 0, 0.5], ["Cu", "2g", 0, 0, 0.2528]], "relaxed_in": "r²SCAN", "starting_structure": "a calculated one from the Alexandria database"}, "ground_state": {"method": "r²SCAN", "program": "our DFT code", "energy_above_hull_meV_per_atom": 0, "magnetic_order": "none"}, "run_times": {"this_property": ["Our DFT code, r²SCAN single point with Bader charges (16 atoms, 864 k-points): 50 s on 16 vCPUs (Intel Xeon)."]}}